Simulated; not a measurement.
{"formula": "RbV5S8", "space_group": "Cm", "property": "refractive index and optical absorption", "method": {"name": "r²SCAN by independent particles, moved to HSE06's gap, without excitons, local fields, phonons or spin–orbit coupling", "program": "dft", "known_error": "We have no test on magnets, and in our tests on 54 other crystals with direct gaps over 1.2 eV, it missed the refractive index measured below the gap by 3% on average."}, "notes": ["HSE06 can open a false gap in a magnetic chalcogenide, pnictide or intermetallic compound of V, Cr, Fe, Co or Ni that is really a metal, or make a real gap far too wide: in one of our tests three times the measured one.", "The onsets share the error of HSE06's gap. In our tests on 44 magnetic insulators of 3d metals, HSE06 missed the measured gap, mostly an edge of absorption, by 0.7 eV on average, and was usually too wide.", "Coordinates of k are in the reciprocal axes of the conventional cell.", "The remaining notes are on the crystal's structure and ground state.", "r²SCAN can choose the wrong magnetic order, or give one to a crystal that really has none."], "caution": "Some of these results are doubtful; see the notes after them.", "structure": {"cell": {"a": 17.731, "b": 3.512, "c": 8.651, "beta": 105.04}, "sites": [["Rb", "2a", 0, 0, 0], ["V", "2a", 0.1527, 0, 0.4888], ["V", "2a", 0.214, 0, 0.856], ["V", "2a", 0.508, 0, 0.498], ["V", "2a", 0.7913, 0, 0.1542], ["V", "2a", 0.8438, 0, 0.5225], ["S", "2a", 0.0764, 0, 0.6681], ["S", "2a", 0.2606, 0, 0.3424], ["S", "2a", 0.3387, 0, 0.0165], ["S", "2a", 0.4163, 0, 0.6743], ["S", "2a", 0.5883, 0, 0.3219], ["S", "2a", 0.666, 0, 0.9922], ["S", "2a", 0.7388, 0, 0.6644], ["S", "2a", 0.9263, 0, 0.3445]], "relaxed_in": "r²SCAN", "starting_structure": "a calculated one from the Materials Project"}, "values": {"refractive_index_at_long_wavelengths": 3.23, "electronic_permittivity": 10.4, "refractive_index_at_589_nm": 3.52, "refractive_index_at_589_nm_by_polarisation": {"at 18° from a": 3.24, "along b": 3.51, "at 33° from c": 3.81}, "birefringence_at_long_wavelengths": 0.274, "birefringence_at_589_nm": 0.571, "abbe_number": null, "onset_of_direct_absorption_at_1_per_μm_eV": 1.48, "onset_above_band_gap_eV": 0.1, "onset_of_direct_absorption_at_10_per_μm_eV": 1.68, "direct_absorption_at_589_nm_per_μm": 32, "efficiency_of_an_ideal_solar_cell_0.5_μm_thick_by_direct_absorption_percent": 29.3}, "ground_state": {"method": "r²SCAN", "program": "dft", "energy_above_hull_meV_per_atom": 0, "magnetic_order": "ferrimagnetic", "kind_of_order_is_decided_in_this_method": false}, "notes_on_the_results": {"notes": ["Every transition is moved up by 1.12 eV, which makes the least direct gap 1.47 eV, as in HSE06. The band gap in HSE06 is 1.38 eV, and without a phonon or the flip of a spin nothing is absorbed between the two.", "The transition across r²SCAN's least direct gap, at the zone-boundary point k = (1, 0, 0), is weak: its Kane energy 2|p|²/m is 0.14 eV, as a mean over polarisations. The first transition at that point whose mean Kane energy is 1 eV or more lies 2.21 eV higher.", "Some polarisation reaches 1 per μm at 1.47 eV, and at 1.67 eV all of them do, a spread of 0.20 eV. The first polarisation lies at 11° from c and the last along a, 63° apart.", "Up to 8 eV, the mean ε₂, smoothed, has peaks of 9.7 at 2.0 eV, 10 at 2.5 eV and 9.1 at 5.1 eV.", "Light of 589 nm lies above the direct gap, so the index there is the real part of a complex one, which we haven't tested and which can change fast with the wavelength. The mean index doesn't rise from 656 nm to 486, where it is 3.82 and 3.00, so it has no Abbe number.", "Sunlight (AM1.5G) offers 33.8 mA/cm² above the band gap of 1.38 eV, of which a film 500 nm thick on a mirror, with no reflection at its front, absorbs 29.5 by direct transitions. With only the radiative loss of a perfect absorber with that gap, a film's efficiency would be 29.3%. That is as uncertain as the absorption near the edge.", "The shift exceeds the gap that it corrects, so the strength of the absorption near the edge is uncertain. Where that absorption is strong, the index is uncertain too, even at long wavelengths. In a magnet one shift for all transitions is crude, and those within an ion's own shell, which colour many such crystals, are missing.", "The remaining notes are on the crystal's structure and ground state.", "The crystal's relaxation began in space group C2/m with 14 atoms in the primitive cell, and didn't keep that symmetry.", "The magnetic order is undecided, since the order that was lowest in rougher runs has no final run on this structure.", "The pattern of the opposed spins is in doubt, since the order that was lowest in rougher runs seems to lack a change of structure by which the ground state gained.", "Against the structure on which the magnetic orders were first compared, the lowest one's relaxation shifts atoms by up to 0.13 Å.", "Calculated moments can open a gap as narrow as this crystal's in one that is really a metal, as r²SCAN's do in TaSe₂, though a real gap may also be wider."]}, "run_times": {"this_property": ["HSE06 single point with band energies (14 atoms, 36 k-points, bands at 9 k-points, spin-polarised): 1.9 min on 16 vCPUs (AMD EPYC).", "PBEsol+U single point, 9 runs (14 atoms, 15 k-points, spin-polarised): 28 s to 1.9 min each on 4 vCPUs (AMD EPYC), summing to 11 min.", "PBEsol+U search for the lowest filling of the orbitals (14 atoms, 15 k-points, spin-polarised, light settings): 2.8 min on 4 vCPUs (AMD EPYC).", "PBEsol+U single point (14 atoms, 15 k-points, spin-polarised): 15 s on 4 vCPUs (AMD EPYC).", "HSE06 single point with band energies (14 atoms, 36 k-points, bands at 9 k-points, spin-polarised): 12 min on 16 vCPUs (AMD EPYC).", "r²SCAN single point with independent-particle optics, 2 runs (14 atoms, 192 k-points, spin-polarised): 68 s (1 k-point for the optics, 43 empty bands) and 16 min (77 empty bands) on 16 vCPUs (AMD EPYC).", "Together these used 9.0 vCPU-hours."]}}